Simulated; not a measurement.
{"series": "A molecule breaks one of a surface atom's bonds (the etchant: Br₂; the proton's relay: none; the surface: Si(100)-(2×1), with one H on each dimer atom; the site: 1; the atom's end groups at first: Br; the kind of bond: one to the solid; the earlier steps' gas: HBr)", "what_changes": "the number of earlier steps on that atom, and where an atom has unlike bonds the one that breaks", "about": "These values are gathered from the members' own records, and the series may have further members that aren't given here. A pair of members is compared in the methods that have both. The methods disagree on it if two put it in opposite orders, each by more than any stated margin, and it's otherwise too close to tell if one is within that margin. Signs are counted likewise. A percentage is null where the mean size is within the margin. Agreement between methods doesn't show that they're right.", "quantities": [{"quantity": "the adsorption energy, in eV", "methods_and_checks": [{"for": ["0, (*Si)₂(*SiH)SiBr, bond to *Si (a back bond)", "1, (*Si)₂SiBr₂, bond to *Si (a back bond)", "2, (*Si)SiBr₃, bond to *Si (a back bond)"], "about": "Plane-wave PAW DFT on slabs in VASP 6.6.1, with no zero-point terms. A learned potential proposed the structures, r²SCAN+rVV10 converged them, and any other method is a single point on those. Where 17 saddles from the same search were set against experiments, mostly for small molecules on silicon and metals, r²SCAN+rVV10's energy from the gas was off by 0.38 eV on average (70% of their mean size), and too low in 16. Against seven measured activation energies of eliminations from silanes, halodisilanes and germanes in the gas, r²SCAN+rVV10 with zero-point terms was off by 0.18 eV on average (8%), and missed our mark on the changes between like reactions (0.28 eV off, or about 100% of their mean size). On those molecules ωB97M-V (7%) and CCSD(T) (5%) met our marks. The highest step of one atom's removal didn't predict the measured activation energies of eight whole etches of Si and SiO₂, and missed our mark. Three of those, all by halogens or their atoms, had a stage for which no path to a stable product was found, and the other five were off by 0.8 eV on average (about 80%). These checks, and any counts of repeated searches, are from calculations in our DFT code, another code. The quickest 26 of 28 steps that were searched afresh in both codes had the same sort of outcome, though in one a search found only a part of the path. Their r²SCAN+rVV10 barriers and other energies differed by a mean 0.018 eV (under 2%), and by at most 0.05 eV but for two reaction energies (0.13 and 0.28 eV), whose searches probably found different products. The other 2 weren't compared. RPBE has no dispersion term, so can put a state that dispersion binds, as it does a large adsorbed molecule, far too high. The methods' agreement is therefore also counted without it."}, {"for": ["0, (*Si)₂(*SiH)SiBr, bond to *SiH (a dimer bond)"], "about": "Plane-wave PAW DFT on slabs in VASP 6.6.1, with no zero-point terms. A learned potential proposed the structures, r²SCAN+rVV10 converged them, and any other method is a single point on those. Where 17 saddles from the same search were set against experiments, mostly for small molecules on silicon and metals, r²SCAN+rVV10's energy from the gas was off by 0.38 eV on average (70% of their mean size), and too low in 16. Against seven measured activation energies of eliminations from silanes, halodisilanes and germanes in the gas, r²SCAN+rVV10 with zero-point terms was off by 0.18 eV on average (8%), and missed our mark on the changes between like reactions (0.28 eV off, or about 100% of their mean size). On those molecules ωB97M-V (7%) and CCSD(T) (5%) met our marks. The highest step of one atom's removal didn't predict the measured activation energies of eight whole etches of Si and SiO₂, and missed our mark. Three of those, all by halogens or their atoms, had a stage for which no path to a stable product was found, and the other five were off by 0.8 eV on average (about 80%). These checks, and any counts of repeated searches, are from calculations in our DFT code, another code. The quickest 26 of 28 steps that were searched afresh in both codes had the same sort of outcome, though in one a search found only a part of the path. Their r²SCAN+rVV10 barriers and other energies differed by a mean 0.018 eV (under 2%), and by at most 0.05 eV but for two reaction energies (0.13 and 0.28 eV), whose searches probably found different products. The other 2 weren't compared. RPBE has no dispersion term, so can put a state that dispersion binds, as it does a large adsorbed molecule, far too high. The methods' agreement is therefore also counted without it. A value “on a cluster” is a hybrid's on the slab, corrected to the named method on a cluster that is cut from it, and so isn't independent of that hybrid's."}], "members": [{"member": "0, (*Si)₂(*SiH)SiBr, bond to *Si (a back bond)", "note": "Its own record lists a doubt. A search for the etchant's first reaction there has a record of its own.", "r²SCAN+rVV10": -0.37, "HSE06-D3(BJ)": -0.44, "rev-vdW-DF2": -0.42, "RPBE": 0.09}, {"member": "0, (*Si)₂(*SiH)SiBr, bond to *SiH (a dimer bond)", "note": "Its own record lists a doubt. A search for the etchant's first reaction there has a record of its own.", "r²SCAN+rVV10": -0.37, "HSE06-D3(BJ)": -0.44, "rev-vdW-DF2": -0.43, "RPBE": 0.09, "ωB97M-V on a cluster": -0.41}, {"member": "1, (*Si)₂SiBr₂, bond to *Si (a back bond)", "note": "Its own record lists a doubt. A search for the etchant's first reaction there has a record of its own.", "r²SCAN+rVV10": -0.39, "HSE06-D3(BJ)": -0.46, "rev-vdW-DF2": -0.45, "RPBE": 0.12}, {"member": "2, (*Si)SiBr₃, bond to *Si (a back bond)", "note": "Its own record lists a doubt. A search for the etchant's first reaction there has a record of its own. Earlier steps left its group in a pit, and the value includes the relief of any strain there.", "r²SCAN+rVV10": -0.35, "HSE06-D3(BJ)": -0.4, "rev-vdW-DF2": -0.38, "RPBE": 0.12}], "agreement": {"margin": 0.03, "all methods but RPBE and ωB97M-V on a cluster": {"on_each_member's_sign": {"agree": 4, "disagree": 0}, "on_each_pair's_order": {"agree": 1, "disagree": 0, "too_close_to_tell": 5}}, "all methods": {"on_each_member's_sign": {"agree": 0, "disagree": 4}, "on_each_pair's_order": {"agree": 0, "disagree": 0, "too_close_to_tell": 6}}, "HSE06-D3(BJ) against r²SCAN+rVV10": {"on_each_member's_sign": {"agree": 4, "disagree": 0}, "on_each_pair's_order": {"agree": 1, "disagree": 0, "too_close_to_tell": 5}, "mean_difference": -0.065, "mean_absolute_difference_as_percent_of_the_mean_size": 17.6, "mean_absolute_difference_in_changes_between_members_as_percent_of_their_mean_size": null}, "rev-vdW-DF2 against r²SCAN+rVV10": {"on_each_member's_sign": {"agree": 4, "disagree": 0}, "on_each_pair's_order": {"agree": 1, "disagree": 0, "too_close_to_tell": 5}, "mean_difference": -0.05, "mean_absolute_difference_as_percent_of_the_mean_size": 13.5, "mean_absolute_difference_in_changes_between_members_as_percent_of_their_mean_size": null}, "RPBE against r²SCAN+rVV10": {"on_each_member's_sign": {"agree": 0, "disagree": 4}, "on_each_pair's_order": {"agree": 0, "disagree": 0, "too_close_to_tell": 6}, "mean_difference": 0.475, "mean_absolute_difference_as_percent_of_the_mean_size": 128.4, "mean_absolute_difference_in_changes_between_members_as_percent_of_their_mean_size": null}}}, {"quantity": "the reaction energy, in eV", "methods_and_checks": [{"for": ["0, (*Si)₂(*SiH)SiBr, bond to *Si (a back bond)", "1, (*Si)₂SiBr₂, bond to *Si (a back bond)", "2, (*Si)SiBr₃, bond to *Si (a back bond)"], "about": "Plane-wave PAW DFT on slabs in VASP 6.6.1, with no zero-point terms. A learned potential proposed the structures, r²SCAN+rVV10 converged them, and any other method is a single point on those. Where 17 saddles from the same search were set against experiments, mostly for small molecules on silicon and metals, r²SCAN+rVV10's energy from the gas was off by 0.38 eV on average (70% of their mean size), and too low in 16. Against seven measured activation energies of eliminations from silanes, halodisilanes and germanes in the gas, r²SCAN+rVV10 with zero-point terms was off by 0.18 eV on average (8%), and missed our mark on the changes between like reactions (0.28 eV off, or about 100% of their mean size). On those molecules ωB97M-V (7%) and CCSD(T) (5%) met our marks. The highest step of one atom's removal didn't predict the measured activation energies of eight whole etches of Si and SiO₂, and missed our mark. Three of those, all by halogens or their atoms, had a stage for which no path to a stable product was found, and the other five were off by 0.8 eV on average (about 80%). These checks, and any counts of repeated searches, are from calculations in our DFT code, another code. The quickest 26 of 28 steps that were searched afresh in both codes had the same sort of outcome, though in one a search found only a part of the path. Their r²SCAN+rVV10 barriers and other energies differed by a mean 0.018 eV (under 2%), and by at most 0.05 eV but for two reaction energies (0.13 and 0.28 eV), whose searches probably found different products. The other 2 weren't compared. RPBE has no dispersion term, so can put a state that dispersion binds, as it does a large adsorbed molecule, far too high. The methods' agreement is therefore also counted without it."}, {"for": ["0, (*Si)₂(*SiH)SiBr, bond to *SiH (a dimer bond)"], "about": "Plane-wave PAW DFT on slabs in VASP 6.6.1, with no zero-point terms. A learned potential proposed the structures, r²SCAN+rVV10 converged them, and any other method is a single point on those. Where 17 saddles from the same search were set against experiments, mostly for small molecules on silicon and metals, r²SCAN+rVV10's energy from the gas was off by 0.38 eV on average (70% of their mean size), and too low in 16. Against seven measured activation energies of eliminations from silanes, halodisilanes and germanes in the gas, r²SCAN+rVV10 with zero-point terms was off by 0.18 eV on average (8%), and missed our mark on the changes between like reactions (0.28 eV off, or about 100% of their mean size). On those molecules ωB97M-V (7%) and CCSD(T) (5%) met our marks. The highest step of one atom's removal didn't predict the measured activation energies of eight whole etches of Si and SiO₂, and missed our mark. Three of those, all by halogens or their atoms, had a stage for which no path to a stable product was found, and the other five were off by 0.8 eV on average (about 80%). These checks, and any counts of repeated searches, are from calculations in our DFT code, another code. The quickest 26 of 28 steps that were searched afresh in both codes had the same sort of outcome, though in one a search found only a part of the path. Their r²SCAN+rVV10 barriers and other energies differed by a mean 0.018 eV (under 2%), and by at most 0.05 eV but for two reaction energies (0.13 and 0.28 eV), whose searches probably found different products. The other 2 weren't compared. RPBE has no dispersion term, so can put a state that dispersion binds, as it does a large adsorbed molecule, far too high. The methods' agreement is therefore also counted without it. A value “on a cluster” is a hybrid's on the slab, corrected to the named method on a cluster that is cut from it, and so isn't independent of that hybrid's."}], "members": [{"member": "0, (*Si)₂(*SiH)SiBr, bond to *Si (a back bond)", "note": "Its own record lists a doubt. A search for the etchant's first reaction there has a record of its own.", "r²SCAN+rVV10": -0.86, "HSE06-D3(BJ)": -0.92, "rev-vdW-DF2": -0.88, "RPBE": 0.27}, {"member": "0, (*Si)₂(*SiH)SiBr, bond to *SiH (a dimer bond)", "note": "Its own record lists a doubt. A search for the etchant's first reaction there has a record of its own.", "r²SCAN+rVV10": -2.39, "HSE06-D3(BJ)": -2.54, "rev-vdW-DF2": -2.23, "RPBE": -1.16, "ωB97M-V on a cluster": -2.61}, {"member": "1, (*Si)₂SiBr₂, bond to *Si (a back bond)", "note": "Its own record lists a doubt. A search for the etchant's first reaction there has a record of its own. It's to the lowest product found. The first search's product gives -1.12 eV in r²SCAN+rVV10. In the lowest product one of the etchant's atoms bridges two others.", "r²SCAN+rVV10": -1.39, "HSE06-D3(BJ)": -1.47, "rev-vdW-DF2": -1.32, "RPBE": -0.35}, {"member": "2, (*Si)SiBr₃, bond to *Si (a back bond)", "note": "Its own record lists a doubt. A search for the etchant's first reaction there has a record of its own. Earlier steps left its group in a pit, and the value includes the relief of any strain there.", "r²SCAN+rVV10": -2.5, "HSE06-D3(BJ)": -2.17, "rev-vdW-DF2": -2.17, "RPBE": -2.96}], "agreement": {"margin": 0.03, "all methods but RPBE and ωB97M-V on a cluster": {"on_each_member's_sign": {"agree": 4, "disagree": 0}, "on_each_pair's_order": {"agree": 5, "disagree": 1}}, "all methods": {"on_each_member's_sign": {"agree": 3, "disagree": 1}, "on_each_pair's_order": {"agree": 5, "disagree": 1}}, "HSE06-D3(BJ) against r²SCAN+rVV10": {"on_each_member's_sign": {"agree": 4, "disagree": 0}, "on_each_pair's_order": {"agree": 5, "disagree": 1}, "mean_difference": 0.01, "mean_absolute_difference_as_percent_of_the_mean_size": 8.7, "mean_absolute_difference_in_changes_between_members_as_percent_of_their_mean_size": 24.7}, "rev-vdW-DF2 against r²SCAN+rVV10": {"on_each_member's_sign": {"agree": 4, "disagree": 0}, "on_each_pair's_order": {"agree": 5, "disagree": 1}, "mean_difference": 0.135, "mean_absolute_difference_as_percent_of_the_mean_size": 8.1, "mean_absolute_difference_in_changes_between_members_as_percent_of_their_mean_size": 19.3}, "RPBE against r²SCAN+rVV10": {"on_each_member's_sign": {"agree": 3, "disagree": 1}, "on_each_pair's_order": {"agree": 6, "disagree": 0}, "mean_difference": 0.735, "mean_absolute_difference_as_percent_of_the_mean_size": 54.1, "mean_absolute_difference_in_changes_between_members_as_percent_of_their_mean_size": 87.2}}}]}